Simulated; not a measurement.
{"formula": "Rb2AgBiF6", "space_group": "P2_1/c", "property": "relaxed structure and formation energy", "method": {"name": "r²SCAN", "program": "dft", "known_error": "On oxides and halides in our tests, it missed measured formation enthalpies by 0.07 eV per atom and volumes by 1% on average. Its competing phases and elements may have used any of our builds. Put on one zero, their energies agreed within 0.13 meV per atom in nine of ten, but about one magnetic run in fifty ended in another state."}, "notes": ["A learned potential took the relaxation's first steps, and DFT finished it. No distortion of lower symmetry was looked for, except any that an order of spins or orbitals brings, so the crystal may be unstable against one.", "The values with spin–orbit coupling rest on a further run, with no atom moved. All the others leave it out. In our tests on four compounds of Pb, formation energies lay 0.12 eV per atom below measured enthalpies on average without the coupling, and 0.03 below with it.", "The hull is built from a list of measured and predicted phases of these elements, in the same method. Most of those were relaxed by a learned potential and then loosely by DFT, which in a few left the potential's cell as it was.", "In our tests the cohesive energies of 22 transition metals missed by 0.4 eV per atom on average, and a compound carries its elements' errors in proportion.", "Without spin–orbit coupling, which lowers free atoms of Tl, Pb, Bi and Po, the cohesive energy is too high.", "A label such as F1 counts that element's sites, in the structure's order.", "The formation energy is relative to bcc Rb, fcc Ag, rhombohedral Bi and F₂ molecules.", "r²SCAN puts Cu's and Ag's filled d levels too high, so such a compound's gap is typically 1 to 2 eV too narrow, and can close.", "With spin–orbit coupling a gap in r²SCAN is usually too narrow, so it needn't be nearer the real one than the gap without."], "values": {"formation_energy_eV_per_atom": -2.457, "energy_above_hull_meV_per_atom": 37, "cohesive_energy_eV_per_atom": 3.65, "band_gap_eV": 3.25, "gap_is_direct": false, "least_direct_gap_eV": 3.77, "density_g_per_cm3": 5.18, "volume_Å3_per_atom": 19.28, "magnetic_order": "none", "formation_energy_with_spin_orbit_eV_per_atom": -2.398, "band_gap_with_spin_orbit_eV": 2.8, "least_direct_gap_with_spin_orbit_eV": 3.11, "dimensions_of_bonding": 3, "is_polar": false, "nearest_neighbours_Å": {"Bi–F": 2.26, "Ag–F": 2.42, "Rb–F": 2.82}, "neighbours": {"Rb": "8 F at 2.82 to 3.25 Å [2 more F at 3.68 to 3.79 Å]", "Ag": "6 F (2 at 2.42, 2 at 2.45 and 2 at 2.46 Å) [AgF₆ octahedron]", "Bi": "6 F at 2.26 Å [BiF₆ octahedron]", "F1": "1 Bi at 2.26 Å, 1 Ag at 2.45 Å (Bi–F–Ag 155°) and 3 Rb (1 at 2.84, 1 at 3.10 and 1 at 3.17 Å)", "F2": "1 Bi at 2.26 Å, 1 Ag at 2.46 Å (Bi–F–Ag 153°) and 3 Rb (1 at 2.82, 1 at 3.07 and 1 at 3.25 Å)", "F3": "1 Bi at 2.26 Å, 1 Ag at 2.42 Å (Bi–F–Ag 153°) and 2 Rb at 2.82 and 2.89 Å"}, "shortest_distances_of_other_pairs_Å": {"Rb–Ag": 3.77, "Rb–Bi": 3.78}, "lowest_mixture_of_other_formulas": [{"formula": "Rb2BiF5", "space_group": "Pnma", "share_of_atoms": 0.667, "formation_energy_eV_per_atom": -2.826, "structure_is_from": "Alexandria"}, {"formula": "Ag5F4", "space_group": "C2/m", "share_of_atoms": 0.15, "formation_energy_eV_per_atom": -1.064, "structure_is_from": "our own calculations"}, {"formula": "RbBiF4", "space_group": "Pnma", "share_of_atoms": 0.1, "formation_energy_eV_per_atom": -2.774, "structure_is_by_analogy": true}, {"formula": "RbAgF3", "space_group": "I4/mcm", "share_of_atoms": 0.083, "formation_energy_eV_per_atom": -2.067, "structure_is_from": "the Materials Project"}], "energy_above_that_mixture_meV_per_atom": 37}, "structure": {"cell": {"a": 6.435, "b": 6.572, "c": 11.108, "beta": 124.84}, "sites": [["Rb", "4e", 0.2376, 0.0422, 0.7489], ["Ag", "2a", 0, 0, 0], ["Bi", "2d", 0.5, 0, 0.5], ["F", "4e", 0.1809, 0.1995, 0.4619], ["F", "4e", 0.258, 0.7223, 0.4558], ["F", "4e", 0.3376, 0.0275, 0.2587]], "relaxed_in": "r²SCAN", "before_relaxation": {"source": "a calculated one from the Open Quantum Materials Database", "space_group": "P2_1/c", "cell": {"a": 6.354, "b": 6.408, "c": 10.97, "beta": 124.96}, "sites": [["Rb", "4e", 0.2404, 0.0434, 0.7488], ["Ag", "2a", 0, 0, 0], ["Bi", "2d", 0.5, 0, 0.5], ["F", "4e", 0.168, 0.1944, 0.458], ["F", "4e", 0.2668, 0.7094, 0.4574], ["F", "4e", 0.3405, 0.0229, 0.2566]]}}, "notes_on_the_results": {"notes": ["Through its 6 F, Ag shares corners with 6 Bi. Through its 6 F, Bi shares corners with 6 Ag. That count leaves out Rb.", "Another structure of this formula, one from the Materials Project in space group Fm-3m, lies 22 meV per atom above the crystal.", "No moments survive from a start with parallel spins.", "The band gap is indirect, from Γ to the zone-boundary point k = (0, 0.5, 0.5). The least direct gap lies at a point near k = (0.1, 0.3, −0.27). Here k is in the reciprocal axes of the conventional cell."]}, "run_times": {"relaxation_and_ground_state": ["The learned potential PET-MAD, first guess at the structure, which DFT may not use (20 atoms): 15 s on 4 vCPUs (Intel Xeon).", "r²SCAN single point, 2 runs (20 atoms): 13 s (18 k-points) and 32 s (24 k-points, spin-polarised) on 4 vCPUs (Intel Xeon).", "r²SCAN single point (20 atoms, 96 k-points): 17 s on 16 vCPUs (Intel Xeon).", "r²SCAN relaxation (20 atoms, 24 k-points, 4 steps): 9 s on 16 vCPUs (Intel Xeon).", "r²SCAN single point with band energies, 2 runs (20 atoms, 24 k-points): 20 s (bands at 65 k-points) and 32 s (bands at 85 k-points) on 16 vCPUs (Intel Xeon).", "r²SCAN+SOC single point with band energies, 2 runs (20 atoms, 18 k-points): 26 s (bands at 13 k-points) and 29 s (with a search for the band edges over many further k-points) on 16 vCPUs (Intel Xeon).", "Together these used 39 vCPU-minutes."]}}